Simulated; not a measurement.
{"formula": "PdSnS4", "space_group": "C2/m", "property": "refractive index and optical absorption", "method": {"name": "r²SCAN+rVV10 by independent particles, moved to HSE06's gap, without excitons, local fields, phonons or spin–orbit coupling", "program": "dft", "known_error": "In our tests on 54 crystals with direct gaps over 1.2 eV, it missed the refractive index measured below the gap by 3% on average, while Abbe numbers were about a quarter too high, and absorption near the edge was often only half the measured."}, "notes": ["Local fields would lower the index and the absorption most for light polarised perpendicular to its layers. In our tests on four layered semiconductors, that index less the one within the layers was 0.2 to 0.6 too high, so a large birefringence may be half the real one, and a small one many times too small or of the wrong sign.", "The onsets share the error of HSE06's gap. In our tests on nine compounds of Pd, Pt or Ir without moments, none an oxide, fluoride or chloride, HSE06 missed the measured gap by 0.3 eV on average, either way.", "Coordinates of k are in the reciprocal axes of the conventional cell."], "caution": "The crystal's structure or ground state is in some doubt; see the notes after the results.", "structure": {"cell": {"a": 11.286, "b": 3.605, "c": 6.189, "beta": 100.65}, "sites": [["Pd", "2a", 0, 0, 0], ["Sn", "2d", 0, 0.5, 0.5], ["S", "4i", 0.1268, 0, 0.3572], ["S", "4i", 0.3819, 0, 0.1071]], "relaxed_in": "r²SCAN+rVV10", "starting_structure": "a calculated one from the Alexandria database"}, "values": {"refractive_index_at_long_wavelengths": 3.49, "electronic_permittivity": 12.2, "refractive_index_at_589_nm": 4.76, "refractive_index_at_589_nm_by_polarisation": {"at 26° from c": 4.52, "along b": 4.85, "at 16° from a": 4.95}, "birefringence_at_long_wavelengths": 0.272, "birefringence_at_589_nm": 0.435, "abbe_number": null, "onset_of_direct_absorption_at_1_per_μm_eV": 1.68, "onset_above_band_gap_eV": 0.55, "onset_of_direct_absorption_at_10_per_μm_eV": 1.73, "direct_absorption_at_589_nm_per_μm": 33, "efficiency_of_an_ideal_solar_cell_0.5_μm_thick_by_direct_absorption_percent": 17.4}, "ground_state": {"method": "r²SCAN+rVV10", "program": "dft", "energy_above_hull_meV_per_atom": 37, "magnetic_order": "none"}, "notes_on_the_results": {"notes": ["Every transition is moved up by 0.48 eV, which makes the least direct gap 1.68 eV, as in HSE06. The band gap in HSE06 is 1.13 eV, and without phonons nothing is absorbed between the two.", "The transition across r²SCAN+rVV10's least direct gap, at a point near k = (0.06, 0.13, 0.11), is weak: its Kane energy 2|p|²/m is 0.89 eV, as a mean over polarisations. The first transition at that point whose mean Kane energy is 1 eV or more lies 1.23 eV higher. But absorption is strong just above that gap, so the transition across the least direct gap doesn't describe the edge.", "The polarisations' onsets lie close together: their spread, from where one reaches 1 per μm to where all do, is 0.01 eV.", "Up to 9 eV, the mean ε₂, smoothed by 0.1 eV, has peaks of 16 at 2.8 eV and 6.4 at 6.7 eV.", "Light of 589 nm lies above the direct gap, so the index there is the real part of a complex one, which we haven't tested and which can change fast with the wavelength. The mean index doesn't rise from 656 nm to 486, where it is 4.64 and 3.79, so it has no Abbe number.", "Sunlight (AM1.5G) offers 43.4 mA/cm² above the band gap of 1.13 eV, of which a film 500 nm thick on a mirror, with no reflection at its front, absorbs 23.1 by direct transitions. With only the radiative loss of a perfect absorber with that gap, a film's efficiency would be 17.4%. With so indirect a gap a real film also absorbs with a phonon's help, as silicon does, and could be far more efficient.", "The remaining notes are on the crystal's structure and ground state.", "At its size, the gap in r²SCAN+rVV10 is typically 20 to 40% too narrow, by our tests, and can be under half the real one."]}, "run_times": {"this_property": ["HSE06 single point with band energies (6 atoms, 128 k-points, bands at 6 k-points): 19 s on 16 vCPUs (AMD EPYC).", "HSE06 single point (6 atoms, 128 k-points): 13 s on 16 vCPUs (AMD EPYC).", "r²SCAN+rVV10 single point with independent-particle optics (6 atoms, 288 k-points, 144-point k-mesh for the optics, 58 bands, k·p interpolation between the k-points): 29 s on 4 vCPUs (AMD EPYC).", "r²SCAN+rVV10 single point with independent-particle optics (6 atoms, 288 k-points, 1 k-point for the optics, 15 empty bands): 22 s on 4 vCPUs (AMD EPYC).", "Together these used 12 vCPU-minutes."]}}